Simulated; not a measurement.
{"formula": "BaSr2F7", "space_group": "C2/m", "property": "effective masses", "method": {"name": "r²SCAN without spin–orbit coupling or phonons, as the bare bands' conductivity masses, averaged over each edge's carriers at 300 K", "program": "The DFT code and BoltzTraP2 26.3.1"}, "notes": ["A carrier's mass is the harmonic mean over directions.", "The distance to the next band is the least at one k-point, among the states within 0.1 eV of the edge.", "A density-of-states mass is that of one band with both spins which would hold as many carriers.", "The moments are held in their order, which a real crystal may have lost at 300 K. Another order, even of nearly the same energy, can halve or double a heavy mass.", "Values are capped at 50 mₑ. A heavier mass is only rough, and the interpolation's noise can make it far too light.", "Coordinates of k are in the reciprocal axes of the conventional cell.", "The remaining notes are on the crystal's structure and ground state.", "Where the moments lie on non-metals, the gap in r²SCAN can be far narrower than a hybrid functional's.", "r²SCAN can choose the wrong magnetic order, or give one to a crystal that really has none."], "caution": "Some of these results are doubtful; see the notes after them.", "structure": {"cell": {"a": 7.273, "b": 4.216, "c": 11.528, "beta": 91.97}, "sites": [["Ba", "2a", 0, 0, 0], ["Sr", "4i", 0.3498, 0, 0.3026], ["F", "2d", 0, 0.5, 0.5], ["F", "4i", 0.0117, 0, 0.2333], ["F", "4i", 0.3075, 0, 0.6391], ["F", "4i", 0.3386, 0, 0.0863]], "relaxed_in": "r²SCAN", "starting_structure": "a calculated one from the Alexandria database"}, "values": {"electron_mass_mₑ": 36, "electron_masses_by_direction_mₑ": {"along b": 20, "at 2° from a": 33, "at 2° from the normal to the ab plane": "over 50"}, "electron_density_of_states_mass_mₑ": 8.6, "effective_density_of_conduction_states_at_300_K_per_cm3": 6.3e+20, "conduction_bottom_at": "zone-boundary point k = (0, 0, 0.5)", "distance_to_the_next_conduction_band_of_its_spin_eV": "over 5", "distance_to_the_conduction_bottom_of_the_other_spin_eV": "over 5", "hole_mass_mₑ": 8.6, "hole_masses_by_direction_mₑ": {"at 20° from a": 4.4, "at 10° from [101]": 15, "along b": 19}, "hole_density_of_states_mass_mₑ": 4.1, "effective_density_of_valence_states_at_300_K_per_cm3": 2.1e+20, "valence_top_at": "zone-boundary point k = (1, 0, −0.5)", "distance_to_the_next_valence_band_of_its_spin_eV": 0.14, "distance_to_the_valence_top_of_the_other_spin_eV": 0.15}, "ground_state": {"method": "r²SCAN", "program": "dft", "energy_above_hull_meV_per_atom": 66, "magnetic_order": "ferromagnetic", "kind_of_order_is_decided_in_this_method": false}, "notes_on_the_results": {"notes": ["Electrons, whose edge lies at the zone-boundary point k = (0, 0, 0.5): 19.7 mₑ along b, 33.0 at 2° from a and 580 at 2° from the normal to the ab plane, with a harmonic mean of 36.2. Their density-of-states mass, that of one band with both spins which would hold as many carriers as all their valleys do, is 8.61 mₑ. At the edge's own wavevector, the next band of its spin lies 6.11 eV higher. Among the states within 0.1 eV of the edge, that vertical distance falls to about 5.72 eV. The other spin's edge lies about 5.71 eV higher.", "The gap of these bands, 1.61 eV, is well under HSE06's, 2.76, so their edges may be other states than the real ones, or have other shapes.", "The remaining notes are on the crystal's structure and ground state.", "The crystal's relaxation began in space group R-3m with 10 atoms in the primitive cell, and didn't keep that symmetry.", "The magnetic order is undecided, since the lowest states are too close to rank with confidence.", "The gap depends on the order: in r²SCAN and on the same k-points, another state, with opposed spins and no net moment, has a gap that is 0.09 eV wider."], "on_the_method": {"known_error": "We have no test on magnets or on bands as narrow as its electrons' and holes', whose masses depend strongly on the functional, and whose real carriers often hop as small polarons."}}, "run_times": {"this_property": ["r²SCAN single point with band energies, 5 runs (10 atoms, 225 k-points, spin-polarised): from 10 s (bands at 5 k-points) to 23 s (bands at 229 k-points) on 16 vCPUs (AMD EPYC), summing to 88 s.", "BoltzTraP2, band interpolation and Boltzmann transport (10 atoms, 12 bands, 280 irreducible k-points): 8 s on 4 vCPUs (AMD EPYC).", "Together these used 24 vCPU-minutes."]}}